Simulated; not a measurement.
{"formula": "CaMg3Pd", "space_group": "Cmmm", "property": "optical response and colour of a metal", "method": {"name": "r²SCAN", "program": "dft", "known_error": "In our tests on 21 metals, its reflectance near 633 nm missed the measured one by 4 percentage points in the median, but by 19 to 28 in copper, TiN and AuAl₂, and in an earlier test by 38 in VN."}, "notes": ["The spectrum is that of independent particles, without local fields or spin–orbit coupling. The free electrons' damping isn't calculated, but taken as 0.1 eV. The transitions between bands are smeared by 0.1 eV, and their lifetimes, which would smooth peaks and dips, are left out.", "A reflectance is a flat surface's at normal incidence, and the colour is that of its mirror reflection in daylight. They and ε are means over polarisations. The film is free-standing and has that mean ε, and the sunlight is AM1.5G. The sphere is far smaller than the wavelength, and a value for a range is a mean over photon energy.", "The lowest plasmon is taken as the first energy at which ε₁ rises through zero with an ε₂ under 2, or under 5 if that zero is sharp. The strongest peak of energy loss can lie far higher. Over 8 eV ε₁ often grazes zero, so the plasmon can be many eV wide, and another zero could have counted. Its energy hasn't been tested against measurement."], "values": {"unscreened_plasma_energy_of_free_electrons_eV": 5.4, "least_unscreened_plasma_energy_over_polarisations_eV": 4.9, "polarisation_of_plasmon_and_onset": "along a", "lowest_plasmon_eV": 9.17, "interband_onset_eV": null, "reflectance_percent": {"450 nm": 69, "550 nm": 73, "633 nm": 76, "650 nm": 76}, "permittivity_at_633_nm": {"ε1": -14, "ε2": 9.3}, "interband_ε2": {"0.5 eV": 79, "0.75 eV": 43, "1 eV": 29, "1.25 eV": 19, "1.5 eV": 11, "2 eV": 8.5, "3 eV": 3.8, "5 eV": 3.1}, "plasmonic_quality_−ε1/ε2_at_633_nm": 1.5, "colour_CIELAB": {"L*": 89, "a*": 0, "b*": 4, "C*": 4}, "sunlight_absorbed_by_an_opaque_piece_percent": 23, "daylight_through_a_10_nm_film_percent": 40, "width_of_hyperbolic_range_eV": 0.0, "absorption_of_a_small_sphere_in_water_um2_per_um3": {"400 to 700 nm": 32, "700 to 1350 nm": 3.5}, "mean_interband_ε2_from_800_to_2500_nm": 33}, "structure": {"cell": {"a": 8.652, "b": 12.667, "c": 4.253}, "sites": [["Ca", "4i", 0, 0.2934, 0], ["Mg", "2a", 0, 0, 0], ["Mg", "2c", 0.5, 0, 0.5], ["Mg", "8q", 0.1968, 0.1225, 0.5], ["Pd", "4g", 0.3104, 0, 0]], "relaxed_in": "r²SCAN", "starting_structure": "a calculated one from the Alexandria database"}, "ground_state": {"method": "r²SCAN", "program": "dft", "energy_above_hull_meV_per_atom": 9, "magnetic_order": "none"}, "notes_on_the_results": {"notes": ["The free electrons' plasma energy is 5.40 eV (5.7 along a, 4.9 along b and 5.6 along c). The plasmon is given for light polarised along a, where the crystal conducts best. With the transitions between bands, the lowest plasmon lies at 9.17 eV, where that polarisation's ε₁ rises through zero and ε₂, with the free electrons' part, is 0.72.", "For light polarised along a, the ε₂ of the transitions between bands is already over 1 at 0.3 eV, the lowest energy that is looked at, so no onset is given. A clear window, in which it stays under 1 just above the plasmon, is looked for only where the plasmon lies under 5 eV.", "At 633 nm, depending on the polarisation, it reflects 75% along a, 78% along b and 76% along c, a contrast of 4 points by the unrounded values.", "The absorption of a small sphere of it in water has no strong, clear peak between 0.5 and 5 eV, but rises to 149 μm² per μm³ by 5 eV. The sphere's plasmon needs ε₁ near −3.5 and a small ε₂."]}, "run_times": {"this_property": ["r²SCAN single point with independent-particle optics (10 atoms, 250 k-points, 147 bands, k·p interpolation between the k-points): 2.2 min on 4 vCPUs (AMD EPYC)."]}}